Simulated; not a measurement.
{"formula": "GaN", "space_group": "P6_3mc", "property": "point defect", "of": {"defect": "N on Ga's site"}, "method": {"name": "r²SCAN supercell at one k-point, searched from several starting structures in PBEsol, corrected for its size, and set against HSE06's band edges, with the energies of the states that are stable or nearly so from a larger supercell of 140 atoms", "program": "VASP 6.6.1, with our DFT code for the band edges and the permittivity, and pydefect 0.10.1 for the correction", "known_error": "This sort of defect wasn't checked systematically, but donors' levels deeper than 0.1 eV were 0.4 eV from measured ones on average, and anion vacancies' 0.6 eV; formation energies were 0.5 eV off for Schottky and Frenkel pairs, nearly all in halides, and a like calculation of neutral oxygen vacancies was 0.8 eV off; those tests had no larger supercell."}, "notes": ["Charges from +2 to 0 were calculated, in a supercell of 72 atoms whose images lie 9.5 Å apart. There, at one mean-value k-point, away from Γ, VASP relaxed nine defect structures with PBEsol, and then, with r²SCAN, the best at each charge that the defect held. A relaxation stops, often at its first step in the second functional, once it is predicted to gain under 4 meV more in the first or 8 meV in the second, and that gain is counted. One that runs out of steps may have up to 50 meV left. The size correction (after Kumagai and Oba) uses a static permittivity of 9.6 to 10.6 by axis.", "N₂ is taken as no richer than at 1000 K and 1 bar, and all else is at 0 K.", "The remaining notes are on the crystal's structure and ground state.", "The gap in r²SCAN is typically 20 to 30% too narrow, by our tests."], "caution": "Some of these results are doubtful; see the notes after them.", "structure": {"cell": {"a": 3.183, "c": 5.183}, "sites": [["Ga", "2b", "1/3", "2/3", 0], ["N", "2b", "1/3", "2/3", 0.3768]], "relaxed_in": "r²SCAN", "starting_structure": "a calculated one from the Materials Project"}, "values": {"host_band_gap_eV": 3.2, "stable_charges": null, "transition_levels": [{"charges": "+2/+1", "above_valence_band_eV": 0.74, "below_conduction_band_eV": 2.46}, {"charges": "+1/0", "above_valence_band_eV": 1.95, "below_conduction_band_eV": 1.25}], "formation_energy_with_fermi_level_at_valence_band_top_eV": {"+2": 6.52, "+1": 7.26, "0": 9.21}, "formation_energy_with_fermi_level_in_mid_gap_eV": 8.86, "growth_for_these_energies": {"favours_the_defect": "most", "chemical_potentials_from_elements_at_0_K_eV": {"N": -1.03, "Ga": -0.28}, "in_equilibrium_with": ["N₂ gas at 1000 K and 1 bar"]}, "opposite_growth": {"chemical_potentials_from_elements_at_0_K_eV": {"N": -1.31, "Ga": 0.0}, "in_equilibrium_with": ["elemental Ga"], "adds_to_formation_energy_eV": 0.55}, "unpaired_electrons": {"+2": 0, "+1": 1, "0": 0}, "capture_of_a_carrier": {"charge_before": 0, "captures": "hole", "zero_phonon_line_eV": 1.94, "relaxation_energy_eV": 0.5, "mean_phonon_energy_meV": 60, "huang_rhys_factor": 8.4, "classical_barrier_to_nonradiative_capture_eV": 1.04, "emission_peak_if_radiative_eV": 1.44, "emission_width_at_300_K_eV": 0.45}}, "ground_state": {"method": "r²SCAN", "program": "our DFT code", "energy_above_hull_meV_per_atom": 0, "magnetic_order": "none"}, "notes_on_the_results": {"notes": ["Aligned by the mean electrostatic potential, HSE06's valence-band top lies 0.56 eV below r²SCAN's, and its conduction-band bottom 0.30 eV above r²SCAN's, whose gap is 2.34 eV with the supercell's settings. Unless it is said below, a deep level stays put while those edges move, so its depth changes by that edge's shift.", "With r²SCAN, VASP also relaxed the states that are stable or nearly so in a larger supercell, of 140 atoms whose images lie 12.2 Å apart, and corrected them likewise. That changed their energies by −0.31 eV at +2, +0.06 eV at +1 and +0.17 eV at 0. The results include those changes, while the structures, the relaxation that follows a capture and any other state's energy are the first cell's. Counting from the valence-band top, the first cell alone gave (+2/+1) at 0.38 eV; (+1/0) at 1.83 eV. A still larger cell might move (+2/+1) and (+1/0) by up to as much again, either way.", "At a charge of +2, it has 4 N at 1.55 to 1.57 Å, where Ga had 4 N at 1.95 Å. At a charge of +1, with one unpaired electron and 47% of the atoms' spin on one N, it has 3 N at 1.48 Å, where Ga had 4 N at 1.95 Å, and lies 0.3 Å off the site. At a charge of 0, it has 3 N at 1.53 to 1.56 Å, where Ga had 4 N at 1.95 Å.", "At a charge of 0 the defect can capture a hole from the valence-band top, which frees 1.94 eV. The atoms then move, by 1.5 amu^½ Å in mass-weighted distance, and give 0.50 eV to phonons, so the emission peaks at 1.44 eV. Of that relaxation, 0.16 eV is the correction for the cell's size, mostly for the ions' polarisation beyond it. The motion and its forces are only those within the cell. By the forces that set off that motion, the phonons' mean energy is 60 meV, and so the Huang–Rhys factor is 8.4. That makes the band 0.41 eV wide at half its height in the cold, and 0.45 eV at 300 K. The two states' parabolas cross 1.0 eV up, which is the classical barrier to capture without light. Any error in HSE06's gap passes into these energies. Stiff modes rule the phonons' mean energy, so the Huang–Rhys factor is a lower bound. In our tests in GaN, this method's emission peaks were 0.15 to 0.9 eV too low.", "No run was made at a negative charge, since the search stops where PBEsol shows no level of the defect's own for more electrons, so such a state isn't ruled out.", "A separate search, for the crystal's doping limits, found this defect lower in the first supercell, with a formation energy at the valence-band top of 11.29 eV at a charge of −1, 14.94 eV at −2 and 17.92 eV at −3. So which charges are stable isn't settled, nor is any level or energy that this undercuts.", "These numbers aren't settled, and are only for information. The charges that came out stable are +2, +1 and 0.", "Only the nearest neighbours are listed, so longer bonds may be left out. HSE06 often makes so wide a gap too narrow, by a few tenths of an eV or, in the widest, by over 2 eV, so levels may lie further from one edge or both than is given, and one just inside the true gap may be missed. The edges' error also passes into the formation energies of charged states, and of those with a shallow or localised carrier."]}, "run_times": {"this_property": ["Our DFT code, r²SCAN single point (4 atoms, 245 k-points): 5 s on 4 vCPUs (AMD EPYC).", "Our DFT code, HSE06 single point (4 atoms, 245 k-points): 9 s on 16 vCPUs (AMD EPYC).", "Our DFT code, r²SCAN single point with band energies (4 atoms, 486 k-points, bands at 4 k-points): 3 s on 4 vCPUs (AMD EPYC).", "Our DFT code, r²SCAN DFPT Γ-point phonons, permittivity and Born charges with their ground state (4 atoms, 486 k-points, 486-point k-mesh for the density and further k-points of its own for the field's response): 17 s on 4 vCPUs (AMD EPYC).", "pydefect, finite-size charge corrections, 10 runs: 2 to 3 s each on 4 vCPUs (AMD EPYC), summing to 21 s.", "Its runs, timed or not, include those on the perfect crystal, and any on an element, but not those behind its hull of competing phases."]}}